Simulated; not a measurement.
{"formula": "MnPd3Sn", "space_group": "C2/c", "property": "electric field gradients and quadrupole couplings", "method": {"name": "r²SCAN", "program": "our DFT code", "known_error": "In our tests on 74 crystals, none a known magnet or with a U, 83 quadrupole couplings lay typically 10% from the measured ones, but small ones can be far off, and in four salts with nearly degenerate d orbitals Fe's Mössbauer splittings were mostly 1.6 to 3 times too large."}, "notes": ["The gradients are for atoms at rest. Vzz is the tensor's principal value of largest size. A coupling is the size of eQVzz/h, for the isotope's tabulated quadrupole moment Q (Stone, IAEA, INDC(NDS)-0833, 2021). A site's number counts its element's sites in the structure's order.", "Spin–orbit coupling is left out, which can move the gradients at and beside Sn. In our tests it moved some heavy elements' by next to nothing, and Bi's in Bi₂Se₃ by over half.", "The gradients are those of the magnetic state, whose order, uneven filling of the orbitals or slight distortion can give a site a gradient or an asymmetry that the structure's symmetry forbids. Where it makes a site's atoms differ, the largest is given. An NQR line leaves out the hyperfine field of that order, which would split it.", "The remaining notes are on the crystal's structure and ground state.", "r²SCAN can give a metal moments that are too large, or that the real one lacks, and can choose the wrong order."], "caution": "Some of these results are doubtful; see the notes after them.", "values": {"sites": {"Mn": {"Vzz_1e21_V_per_m2": -0.5, "asymmetry": 0.64, "Vzz_axis": "at 47° to its shortest bond (to Pd)", "isotope": "55Mn", "quadrupole_coupling_size_MHz": 3.99, "highest_NQR_line_MHz": 1.12}, "Pd1": {"Vzz_1e21_V_per_m2": 2.03, "asymmetry": 0.68, "isotope": "105Pd", "quadrupole_coupling_size_MHz": 32.4, "highest_NQR_line_MHz": 9.05}, "Pd2": {"Vzz_1e21_V_per_m2": -4.36, "asymmetry": 0.79, "isotope": "105Pd", "quadrupole_coupling_size_MHz": 69.6, "highest_NQR_line_MHz": 19.1}, "Pd3": {"Vzz_1e21_V_per_m2": 2.61, "asymmetry": 0.79, "isotope": "105Pd", "quadrupole_coupling_size_MHz": 41.7, "highest_NQR_line_MHz": 11.4}, "Sn": {"Vzz_1e21_V_per_m2": 2.63, "asymmetry": 0.48}}}, "structure": {"cell": {"a": 4.618, "b": 15.067, "c": 4.628, "beta": 96.3}, "sites": [["Mn", "4e", 0, 0.1433, 0.25], ["Pd", "4e", 0, 0.5555, 0.25], ["Pd", "4e", 0, 0.75, 0.25], ["Pd", "4e", 0, 0.946, 0.25], ["Sn", "4e", 0, 0.3547, 0.25]], "relaxed_in": "r²SCAN", "starting_structure": "a calculated one from the Alexandria database"}, "ground_state": {"method": "r²SCAN", "program": "our DFT code", "energy_above_hull_meV_per_atom": 31, "magnetic_order": "antiferromagnetic"}, "notes_on_the_results": {"notes": ["At Mn, a coarser mesh of k-points changes the gradient by 6%.", "By Löwdin's projections, Mn's d orbitals hold 5.42 electrons, and dxy + dx²−y² − (dxz + dyz)/2 − dz² is 0.00, with z along the axis of Vzz. These counts move charge from anions to cations, so they compare only between sites with like neighbours, and to about 0.03 electron. A positive imbalance makes Vzz more positive, but uneven p orbitals, which aren't counted, often outweigh it.", "The gradient at Pd1, Pd2 and Pd3 is what is left of large parts that cancel. In our repeats of gradients over 0.3 × 10²¹ V/m² that passed our other checks, our DFT code's and VASP's sizes differed by over a quarter at 3 of 36 sites of Pd and 12 of 55 of Pt.", "At Pd1, Pd2, Pd3 and Sn, a coarser mesh of k-points may change the gradient by up to a quarter, or by 0.04 × 10²¹ V/m² where it is small.", "The remaining notes are on the crystal's structure and ground state.", "In its magnetic order, a distortion shifts atoms by up to 0.02 Å, which is averaged out in the structure that is given."]}, "run_times": {"this_property": ["Our DFT code, r²SCAN single point with electric field gradients, 2 runs (20 atoms, spin-polarised): 1.8 min (330 k-points) and 5.3 min (576 k-points) on 16 vCPUs (AMD EPYC).", "Our DFT code, r²SCAN single point (20 atoms, 320 k-points, spin-polarised): 2.4 min on 16 vCPUs (AMD EPYC).", "Together these used 2.5 vCPU-hours."]}}